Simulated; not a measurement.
{"series": "Loss of X from SrX2 as a radical, in the gas", "what_changes": "the ligand X", "about": "These values are gathered from the members' own records, and the series may have further members that aren't given here. A pair of members is compared in the methods that have both. The methods disagree on it if two put it in opposite orders, each by more than any stated margin, and it's otherwise too close to tell if one is within that margin. Signs are counted likewise. A percentage is null where the mean size is within the margin. Agreement between methods doesn't show that they're right.", "quantities": [{"quantity": "the reaction's enthalpy at 298 K, in kJ/mol", "methods_and_checks": ["Single points, in Gaussian bases, on PBE0-D3(BJ) structures, with shared vibrational and spin–orbit terms. CCSD(T) is in a triple-zeta basis, with MP2's correction to quadruple zeta. A member may never have been made. The check that follows covers only the members that are marked as within it. On 36 measured main-group bond enthalpies (nearly all to H, halogens or alkyls, and none of them to Ga or In), ωB97M-V is off by a mean of 10 kJ/mol (3.1%), and passes the marks that were set beforehand."], "members": [{"member": "SrCp2 (X = Cp)", "ωB97M-V": 383.2, "PBE0-D3(BJ)": 364.1, "r²SCAN-D4": 360.2, "ωB97M(2)": 372.9, "CCSD(T)": 377.9}, {"member": "Sr(MeCp)2 (X = MeCp, methylcyclopentadienyl)", "ωB97M-V": 367.5, "PBE0-D3(BJ)": 348.0, "r²SCAN-D4": 343.2, "ωB97M(2)": 358.0, "CCSD(T)": 366.3}, {"member": "Sr(EtCp)2 (X = EtCp, ethylcyclopentadienyl)", "ωB97M-V": 378.2, "PBE0-D3(BJ)": 356.4, "r²SCAN-D4": 352.1, "ωB97M(2)": 368.1, "CCSD(T)": 377.2}, {"member": "Sr(iPrCp)2 (X = iPrCp, isopropylcyclopentadienyl)", "ωB97M-V": 381.7, "PBE0-D3(BJ)": 359.0, "r²SCAN-D4": 355.0, "ωB97M(2)": 371.2, "CCSD(T)": 380.3}, {"member": "Sr(C5Me5)2 (X = C5Me5, pentamethylcyclopentadienyl)", "ωB97M-V": 333.1, "PBE0-D3(BJ)": 312.7, "r²SCAN-D4": 300.3, "ωB97M(2)": 323.1}, {"member": "Sr(allyl)2 (X = allyl, allyl)", "note": "The DFT code warned of allyl in CCSD(T) (reference not lowest), so that method's value is less sure.", "ωB97M-V": 244.7, "PBE0-D3(BJ)": 226.1, "r²SCAN-D4": 221.5, "ωB97M(2)": 229.9, "CCSD(T)": 233.7}, {"member": "SrH2 (X = H)", "ωB97M-V": 247.5, "PBE0-D3(BJ)": 223.9, "r²SCAN-D4": 231.9, "ωB97M(2)": 227.1, "CCSD(T)": 236.1}, {"member": "SrMe2 (X = Me)", "ωB97M-V": 202.7, "PBE0-D3(BJ)": 183.3, "r²SCAN-D4": 175.8, "ωB97M(2)": 185.9, "CCSD(T)": 191.9}, {"member": "SrEt2 (X = Et)", "ωB97M-V": 179.2, "PBE0-D3(BJ)": 158.9, "r²SCAN-D4": 156.8, "ωB97M(2)": 165.3, "CCSD(T)": 176.5}, {"member": "SrF2 (X = F)", "ωB97M-V": 575.8, "PBE0-D3(BJ)": 555.2, "r²SCAN-D4": 571.2, "ωB97M(2)": 558.4, "CCSD(T)": 566.3}, {"member": "SrCl2 (X = Cl)", "ωB97M-V": 482.9, "PBE0-D3(BJ)": 466.3, "r²SCAN-D4": 477.3, "ωB97M(2)": 462.6, "CCSD(T)": 466.1}, {"member": "SrBr2 (X = Br)", "ωB97M-V": 417.8, "PBE0-D3(BJ)": 410.5, "r²SCAN-D4": 421.8, "ωB97M(2)": 409.0, "CCSD(T)": 414.4}, {"member": "SrI2 (X = I)", "ωB97M-V": 347.8, "PBE0-D3(BJ)": 342.8, "r²SCAN-D4": 349.3, "ωB97M(2)": 342.2, "CCSD(T)": 346.8}, {"member": "Sr(NH2)2 (X = NH2, amido)", "ωB97M-V": 311.9, "PBE0-D3(BJ)": 290.1, "r²SCAN-D4": 290.3, "ωB97M(2)": 297.9, "CCSD(T)": 303.1}, {"member": "Sr(NMe2)2 (X = NMe2, dimethylamido)", "ωB97M-V": 251.3, "PBE0-D3(BJ)": 233.4, "r²SCAN-D4": 228.9, "ωB97M(2)": 240.4, "CCSD(T)": 251.2}, {"member": "Sr(NEtMe)2 (X = NEtMe, ethylmethylamido)", "ωB97M-V": 262.4, "PBE0-D3(BJ)": 243.7, "r²SCAN-D4": 238.3, "ωB97M(2)": 251.8, "CCSD(T)": 264.2}, {"member": "Sr(NEt2)2 (X = NEt2, diethylamido)", "ωB97M-V": 269.1, "PBE0-D3(BJ)": 249.5, "r²SCAN-D4": 245.4, "ωB97M(2)": 257.4, "CCSD(T)": 271.3}, {"member": "Sr(OH)2 (X = OH, hydroxo)", "ωB97M-V": 441.2, "PBE0-D3(BJ)": 416.6, "r²SCAN-D4": 425.5, "ωB97M(2)": 428.7, "CCSD(T)": 435.3}, {"member": "Sr(OMe)2 (X = OMe, methoxo)", "ωB97M-V": 378.8, "PBE0-D3(BJ)": 353.5, "r²SCAN-D4": 357.8, "ωB97M(2)": 369.1, "CCSD(T)": 381.4}, {"member": "Sr(OEt)2 (X = OEt, ethoxo)", "ωB97M-V": 379.7, "PBE0-D3(BJ)": 353.9, "r²SCAN-D4": 358.2, "ωB97M(2)": 371.0, "CCSD(T)": 384.7}, {"member": "Sr(OiPr)2 (X = OiPr, isopropoxo)", "ωB97M-V": 388.8, "PBE0-D3(BJ)": 362.6, "r²SCAN-D4": 366.5, "ωB97M(2)": 379.1, "CCSD(T)": 392.2}, {"member": "Sr(OtBu)2 (X = OtBu, tert-butoxo)", "ωB97M-V": 390.8, "PBE0-D3(BJ)": 363.6, "r²SCAN-D4": 367.4, "ωB97M(2)": 381.4, "CCSD(T)": 395.0}, {"member": "Sr(OAc)2 (X = OAc, acetato)", "note": "The DFT code warned of OAc in CCSD(T) (other roots, reference not lowest), so that method's value is less sure.", "ωB97M-V": 542.8, "PBE0-D3(BJ)": 507.3, "r²SCAN-D4": 496.2, "ωB97M(2)": 524.5, "CCSD(T)": 537.4}, {"member": "Sr(acac)2 (X = acac, acetylacetonato)", "ωB97M-V": 495.0, "PBE0-D3(BJ)": 477.9, "r²SCAN-D4": 479.6, "ωB97M(2)": 484.1, "CCSD(T)": 491.7}, {"member": "Sr(tfac)2 (X = tfac, trifluoroacetylacetonato)", "ωB97M-V": 515.4, "PBE0-D3(BJ)": 499.4, "r²SCAN-D4": 502.2, "ωB97M(2)": 504.4, "CCSD(T)": 512.5}, {"member": "Sr(hfac)2 (X = hfac, hexafluoroacetylacetonato)", "ωB97M-V": 522.8, "PBE0-D3(BJ)": 505.2, "r²SCAN-D4": 499.6, "ωB97M(2)": 530.8}, {"member": "Sr(thd)2 (X = thd, 2,2,6,6-tetramethyl-3,5-heptanedionato)", "ωB97M-V": 502.3, "PBE0-D3(BJ)": 483.8, "r²SCAN-D4": 484.0, "ωB97M(2)": 491.4}, {"member": "Sr(acnac)2 (X = acnac, 4-methylamino-3-penten-2-onato)", "ωB97M-V": 444.0, "PBE0-D3(BJ)": 423.3, "r²SCAN-D4": 421.8, "ωB97M(2)": 434.2, "CCSD(T)": 443.2}, {"member": "Sr(nacnac)2 (X = nacnac, N,N'-dimethyl-2,4-pentanediiminato)", "ωB97M-V": 393.6, "PBE0-D3(BJ)": 375.4, "r²SCAN-D4": 369.8, "ωB97M(2)": 385.0}, {"member": "Sr(Me-amd)2 (X = Me-amd, N,N'-dimethylacetamidinato)", "note": "The DFT code warned of Me-amd in CCSD(T) (reference not lowest), so that method's value is less sure.", "ωB97M-V": 400.4, "PBE0-D3(BJ)": 376.7, "r²SCAN-D4": 371.8, "ωB97M(2)": 392.3, "CCSD(T)": 401.7}, {"member": "Sr(iPr-fmd)2 (X = iPr-fmd, N,N'-diisopropylformamidinato)", "ωB97M-V": 426.4, "PBE0-D3(BJ)": 404.7, "r²SCAN-D4": 396.9, "ωB97M(2)": 417.0}, {"member": "Sr(iPr-amd)2 (X = iPr-amd, N,N'-diisopropylacetamidinato)", "ωB97M-V": 409.8, "PBE0-D3(BJ)": 386.3, "r²SCAN-D4": 378.0, "ωB97M(2)": 399.3}, {"member": "Sr(guan)2 (X = guan, N,N'-diisopropyl-2-dimethylamidoguanidinato)", "ωB97M-V": 403.7, "PBE0-D3(BJ)": 378.7, "r²SCAN-D4": 368.6, "ωB97M(2)": 390.7}, {"member": "Sr(triaz)2 (X = triaz, 1,3-diisopropyltriazenido)", "ωB97M-V": 409.1, "PBE0-D3(BJ)": 378.9, "r²SCAN-D4": 368.4, "ωB97M(2)": 397.4}, {"member": "Sr(dmae)2 (X = dmae, 2-dimethylaminoethoxo)", "ωB97M-V": 436.9, "PBE0-D3(BJ)": 399.7, "r²SCAN-D4": 388.8, "ωB97M(2)": 426.6, "CCSD(T)": 447.4}, {"member": "Sr(dmap)2 (X = dmap, 1-dimethylamino-2-propoxo)", "ωB97M-V": 441.9, "PBE0-D3(BJ)": 404.9, "r²SCAN-D4": 393.7, "ωB97M(2)": 431.5, "CCSD(T)": 452.9}, {"member": "Sr(dmamp)2 (X = dmamp, 1-dimethylamino-2-methyl-2-propoxo)", "ωB97M-V": 438.4, "PBE0-D3(BJ)": 399.7, "r²SCAN-D4": 386.8, "ωB97M(2)": 428.0}, {"member": "Sr(mmp)2 (X = mmp, 1-methoxy-2-methyl-2-propoxo)", "ωB97M-V": 443.0, "PBE0-D3(BJ)": 410.0, "r²SCAN-D4": 406.0, "ωB97M(2)": 432.8, "CCSD(T)": 451.2}, {"member": "Sr(dmp)2 (X = dmp, 3-dimethylaminopropyl)", "ωB97M-V": 255.1, "PBE0-D3(BJ)": 230.7, "r²SCAN-D4": 220.9, "ωB97M(2)": 242.5, "CCSD(T)": 254.8}], "agreement": {"margin": 4.0, "all methods": {"on_each_member's_sign": {"agree": 39, "disagree": 0}, "on_each_pair's_order": {"agree": 681, "disagree": 19, "too_close_to_tell": 41}}, "PBE0-D3(BJ) against ωB97M-V": {"on_each_member's_sign": {"agree": 39, "disagree": 0}, "on_each_pair's_order": {"agree": 700, "disagree": 6, "too_close_to_tell": 35}, "mean_difference": -22.6, "mean_absolute_difference_as_percent_of_the_mean_size": 5.8, "mean_absolute_difference_in_changes_between_members_as_percent_of_their_mean_size": 7.1}, "r²SCAN-D4 against ωB97M-V": {"on_each_member's_sign": {"agree": 39, "disagree": 0}, "on_each_pair's_order": {"agree": 688, "disagree": 10, "too_close_to_tell": 43}, "mean_difference": -24.8, "mean_absolute_difference_as_percent_of_the_mean_size": 6.5, "mean_absolute_difference_in_changes_between_members_as_percent_of_their_mean_size": 12.6}, "ωB97M(2) against ωB97M-V": {"on_each_member's_sign": {"agree": 39, "disagree": 0}, "on_each_pair's_order": {"agree": 714, "disagree": 1, "too_close_to_tell": 26}, "mean_difference": -11.1, "mean_absolute_difference_as_percent_of_the_mean_size": 3.0, "mean_absolute_difference_in_changes_between_members_as_percent_of_their_mean_size": 3.9}, "CCSD(T) against ωB97M-V": {"on_each_member's_sign": {"agree": 30, "disagree": 0}, "on_each_pair's_order": {"agree": 412, "disagree": 2, "too_close_to_tell": 21}, "mean_difference": -1.76, "mean_absolute_difference_as_percent_of_the_mean_size": 1.4, "mean_absolute_difference_in_changes_between_members_as_percent_of_their_mean_size": 6.4}}}, {"quantity": "the length of the bond that breaks, in Å", "methods_and_checks": ["Relaxed in PBE0-D3(BJ), in the DFT code. On 33 measured gas-phase bond lengths, PBE0-D3(BJ) is off by a mean of 0.009 Å (0.5%), and passes the marks that were set beforehand."], "members": [{"member": "SrH2 (X = H)", "PBE0-D3(BJ)": 2.156}, {"member": "SrMe2 (X = Me)", "PBE0-D3(BJ)": 2.516}, {"member": "SrEt2 (X = Et)", "PBE0-D3(BJ)": 2.483}, {"member": "SrF2 (X = F)", "PBE0-D3(BJ)": 2.111}, {"member": "SrCl2 (X = Cl)", "PBE0-D3(BJ)": 2.598}, {"member": "SrBr2 (X = Br)", "PBE0-D3(BJ)": 2.753}, {"member": "SrI2 (X = I)", "PBE0-D3(BJ)": 2.984}, {"member": "Sr(NH2)2 (X = NH2, amido)", "PBE0-D3(BJ)": 2.286}, {"member": "Sr(NMe2)2 (X = NMe2, dimethylamido)", "PBE0-D3(BJ)": 2.279}, {"member": "Sr(NEtMe)2 (X = NEtMe, ethylmethylamido)", "PBE0-D3(BJ)": 2.303}, {"member": "Sr(NEt2)2 (X = NEt2, diethylamido)", "PBE0-D3(BJ)": 2.316}, {"member": "Sr(OH)2 (X = OH, hydroxo)", "PBE0-D3(BJ)": 2.152}, {"member": "Sr(OMe)2 (X = OMe, methoxo)", "PBE0-D3(BJ)": 2.15}, {"member": "Sr(OEt)2 (X = OEt, ethoxo)", "PBE0-D3(BJ)": 2.152}, {"member": "Sr(OiPr)2 (X = OiPr, isopropoxo)", "PBE0-D3(BJ)": 2.152}, {"member": "Sr(OtBu)2 (X = OtBu, tert-butoxo)", "PBE0-D3(BJ)": 2.152}]}]}